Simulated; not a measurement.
{"material": "amorphous P₀.₇Al₀.₃O₂.₂ on GaSb", "family": "amorphous insulators on silicon, germanium and other cubic channels", "design": {"channel": "GaSb", "host": "P", "guest": "Al", "share": 0.3, "nitrogen": 0}, "what": "one periodic stack of amorphous P₀.₇Al₀.₃O₂.₂ and GaSb(001), with two interfaces", "formula": "Al16Ga48O131P38Sb40", "method": "A stack is periodic, with two abrupt interfaces on GaSb(001), and has no native oxide, interlayer, hydrogen or fixed charge. Both of the channel's faces end in Ga. The insulator has just enough extra anions to take the electrons of the faces' cut bonds. The insulator was melted and quenched between the faces by the learned potential PET-MAD, with every mass set to 25 u, under restraints that keep the channel whole, its back bonds free of anions, the anions apart and the film unpolarised. Then r²SCAN relaxed it for up to about eight steps at one k-point, with the channel's inner planes held, and lined up the two sides by the potentials at their atoms. The insulator's edges are medians over 6 cells of the glass alone, which PET-MAD quenched and r²SCAN relaxed. They are from PBE0 with 1/ε∞ of exact exchange, in one snapshot of PET-MAD's zero-point and 300 K vibrations. The channel's edges are HSE06's at r²SCAN's lattice, with the valence edge raised as spin–orbit coupling raises r²SCAN's. The code is our DFT code, but for the channel's lattice and spin–orbit shift and the glass's ε∞, which are VASP's.", "check_against_measurements": {"summary": "This method failed its check, against internal photoemission from one group on 12 channels and photoemission from seven groups on silicon. Between channels, a change in the insulator's conduction edge over the channel's valence edge was 0.68 eV off (root mean square), where 0.5 was allowed and predicting no change gives 0.70. A change of insulator was 0.69 eV off for electrons, against 0.64, and 0.87 for holes, against 0.92. Without silica, both were about twice as far off as predicting no change. Against internal photoemission, the conduction edges of insulators other than silica lay 0.5 eV too low on silicon, on average, and 0.5 eV too high on germanium. Barriers for holes were 0.7 eV too high on average, and Al₂O₃'s and HfO₂'s on silicon 0.9 to 2.3 eV too high. Nine of the alloy channels weren't compared, SiGe among them. The channel's gap, which the barrier for electrons subtracts, is unchecked, as are the density, the permittivity and the bonds.", "properties": {}}, "caveats": ["The potential feels no long-range field, and it sets where the ions near the interface end up, and so the interface's dipole. Melting eight pairs again in r²SCAN moved their mean barriers by up to 0.7 eV, and the standard errors leave that out.", "A stack has a gap if r²SCAN gives it over 0.3 eV at its one k-point. The others are averaged in, and the mean is unsound if they are the majority.", "By our own rule, a cell is partly crystallised if its cations' strongest Bragg peak is over half a perfect crystal's. Glassy ones have 0.15 to 0.4 of it, and some lie between.", "The hybrid's gaps of these glasses can miss those of real films by about 2 eV either way. Silica's is 9.9 eV against a measured 8.9 (Afanas'ev and Stesmans, 2000)."], "this_stack": {"electron_barrier_ev": 4.522, "hole_barrier_ev": 4.105, "r2scan_gap_at_one_k_point_ev": 0.435}, "mean_of_all_stacks": {"electron_barrier_ev": 4.07, "hole_barrier_ev": 4.557, "percent_with_a_gap": 50.0}, "partly_crystallised": false, "strongest_bragg_peak_of_the_cations": 0.165, "mean_atom_of_the_channel_faces": {"bonds_to_insulator_anions": 2.062, "bonds_to_insulator_cations": 0.188, "bonds_along_the_face": 0.0, "share_with_under_four_bonds": 0.062}, "largest_force_left_ev_angstrom": 0.257, "quench_ps": 13.8, "structure_from_learned_potential": {"lattice_angstrom": [[12.272, 0.0, 0.0], [0.0, 12.272, 0.0], [0.0, 0.0, 36.284]], "sites_fractional": [["Ga", 0.0179, 0.0151, 0.4262], ["Ga", 0.2909, 0.2787, 0.4181], ["Ga", 0.0395, 0.5418, 0.4139], ["Ga", 0.2374, 0.7164, 0.4193], ["Ga", 0.5197, 0.0048, 0.4125], ["Ga", 0.7086, 0.1722, 0.4429], ["Ga", 0.5042, 0.4465, 0.4204], ["Ga", 0.7625, 0.7861, 0.4189], ["Sb", 0.1325, 0.3774, 0.3785], ["Sb", 0.3727, 0.1209, 0.3774], ["Sb", 0.1285, 0.8728, 0.3834], ["Sb", 0.389, 0.6093, 0.382], ["Sb", 0.6421, 0.3431, 0.3787], ["Sb", 0.8689, 0.1363, 0.386], ["Sb", 0.6255, 0.87, 0.3711], ["Sb", 0.8697, 0.6292, 0.3817], ["Ga", 0.996, 0.2502, 0.3402], ["Ga", 0.2433, 0.997, 0.3385], ["Ga", 0.9995, 0.7545, 0.3397], ["Ga", 0.2561, 0.503, 0.3375], ["Ga", 0.4987, 0.2488, 0.3372], ["Ga", 0.7597, 0.0085, 0.3383], ["Ga", 0.4929, 0.741, 0.337], ["Ga", 0.7419, 0.4941, 0.34], ["Sb", 0.125, 0.125, 0.2959], ["Sb", 0.375, 0.375, 0.2959], ["Sb", 0.125, 0.625, 0.2959], ["Sb", 0.375, 0.875, 0.2959], ["Sb", 0.625, 0.125, 0.2959], ["Sb", 0.875, 0.375, 0.2959], ["Sb", 0.625, 0.625, 0.2959], ["Sb", 0.875, 0.875, 0.2959], ["Ga", 0.0, 0.0, 0.2537], ["Ga", 0.25, 0.25, 0.2537], ["Ga", 0.0, 0.5, 0.2537], ["Ga", 0.25, 0.75, 0.2537], ["Ga", 0.5, 0.0, 0.2537], ["Ga", 0.75, 0.25, 0.2537], ["Ga", 0.5, 0.5, 0.2537], ["Ga", 0.75, 0.75, 0.2537], ["Sb", 0.125, 0.375, 0.2114], ["Sb", 0.375, 0.125, 0.2114], ["Sb", 0.125, 0.875, 0.2114], ["Sb", 0.375, 0.625, 0.2114], ["Sb", 0.625, 0.375, 0.2114], ["Sb", 0.875, 0.125, 0.2114], ["Sb", 0.625, 0.875, 0.2114], ["Sb", 0.875, 0.625, 0.2114], ["Ga", 0.0, 0.25, 0.1691], ["Ga", 0.25, 0.0, 0.1691], ["Ga", 0.0, 0.75, 0.1691], ["Ga", 0.25, 0.5, 0.1691], ["Ga", 0.5, 0.25, 0.1691], ["Ga", 0.75, 0.0, 0.1691], ["Ga", 0.5, 0.75, 0.1691], ["Ga", 0.75, 0.5, 0.1691], ["Sb", 0.125, 0.125, 0.1268], ["Sb", 0.375, 0.375, 0.1268], ["Sb", 0.125, 0.625, 0.1268], ["Sb", 0.375, 0.875, 0.1268], ["Sb", 0.625, 0.125, 0.1268], ["Sb", 0.875, 0.375, 0.1268], ["Sb", 0.625, 0.625, 0.1268], ["Sb", 0.875, 0.875, 0.1268], ["Ga", 0.998, 0.0039, 0.0843], ["Ga", 0.2487, 0.2519, 0.0856], ["Ga", 0.9901, 0.5043, 0.0831], ["Ga", 0.252, 0.7466, 0.0844], ["Ga", 0.4944, 0.0093, 0.0859], ["Ga", 0.752, 0.2488, 0.0818], ["Ga", 0.5051, 0.4976, 0.0807], ["Ga", 0.752, 0.7451, 0.0838], ["Sb", 0.1142, 0.3664, 0.0469], ["Sb", 0.3833, 0.1434, 0.0429], ["Sb", 0.1274, 0.8774, 0.0447], ["Sb", 0.3708, 0.6258, 0.0395], ["Sb", 0.644, 0.3844, 0.0374], ["Sb", 0.8758, 0.1199, 0.0402], ["Sb", 0.6221, 0.8815, 0.0488], ["Sb", 0.8854, 0.6417, 0.0385], ["Ga", 0.0119, 0.233, 0.9968], ["Ga", 0.2845, 0.9817, 0.0092], ["Ga", 0.0467, 0.7503, 0.9909], ["Ga", 0.1977, 0.527, 0.008], ["Ga", 0.5025, 0.2784, 0.9964], ["Ga", 0.7301, 0.9996, 0.0006], ["Ga", 0.4848, 0.7831, 0.0052], ["Ga", 0.7706, 0.5246, 0.9895], ["Al", 0.8612, 0.5499, 0.6813], ["P", 0.0441, 0.4398, 0.7339], ["O", 0.1691, 0.7993, 0.9628], ["O", 0.7128, 0.7201, 0.8526], ["O", 0.0238, 0.6089, 0.7819], ["O", 0.9801, 0.4825, 0.4693], ["O", 0.0722, 0.1396, 0.9656], ["P", 0.7112, 0.4156, 0.63], ["O", 0.8003, 0.3707, 0.7821], ["O", 0.2199, 0.6731, 0.7733], ["Al", 0.446, 0.1749, 0.8101], ["O", 0.259, 0.0135, 0.9601], ["O", 0.7916, 0.7567, 0.9158], ["O", 0.172, 0.2877, 0.644], ["O", 0.8626, 0.3453, 0.4374], ["O", 0.5923, 0.3911, 0.6382], ["O", 0.0697, 0.7095, 0.8376], ["P", 0.8502, 0.8477, 0.9388], ["P", 0.6792, 0.7588, 0.8901], ["O", 0.2195, 0.1079, 0.8953], ["P", 0.6975, 0.4427, 0.7913], ["O", 0.8954, 0.3557, 0.9028], ["O", 0.669, 0.0339, 0.7137], ["P", 0.336, 0.1837, 0.558], ["O", 0.4721, 0.8966, 0.4442], ["O", 0.1434, 0.6163, 0.436], ["P", 0.177, 0.6878, 0.8593], ["P", 0.5415, 0.9051, 0.6356], ["O", 0.563, 0.1777, 0.9642], ["O", 0.8809, 0.296, 0.839], ["O", 0.047, 0.4836, 0.9217], ["O", 0.106, 0.3564, 0.7053], ["O", 0.562, 0.8852, 0.7461], ["O", 0.6325, 0.272, 0.7111], ["Al", 0.7407, 0.7058, 0.8027], ["Al", 0.7966, 0.4523, 0.5519], ["O", 0.8973, 0.3648, 0.57], ["P", 0.1761, 0.4933, 0.5296], ["P", 0.9418, 0.3554, 0.4673], ["Al", 0.0098, 0.297, 0.5459], ["O", 0.8289, 0.9318, 0.4151], ["P", 0.1273, 0.207, 0.4772], ["O", 0.1919, 0.5698, 0.869], ["O", 0.7503, 0.2469, 0.9832], ["P", 0.6152, 0.3849, 0.4907], ["O", 0.4823, 0.0198, 0.6233], ["O", 0.245, 0.249, 0.4703], ["O", 0.2358, 0.9132, 0.7856], ["P", 0.6711, 0.1394, 0.8364], ["P", 0.5632, 0.6327, 0.9466], ["P", 0.8069, 0.7771, 0.7186], ["O", 0.2793, 0.9694, 0.4405], ["O", 0.6923, 0.4321, 0.52], ["O", 0.0715, 0.7438, 0.7335], ["O", 0.7258, 0.1212, 0.9271], ["P", 0.5731, 0.3448, 0.8558], ["O", 0.978, 0.3435, 0.6512], ["O", 0.3099, 0.5669, 0.6239], ["O", 0.4654, 0.3634, 0.7124], ["O", 0.5682, 0.0954, 0.8208], ["O", 0.9448, 0.9604, 0.4691], ["O", 0.5002, 0.2302, 0.7653], ["O", 0.7661, 0.8398, 0.469], ["O", 0.728, 0.5591, 0.7881], ["O", 0.7806, 0.884, 0.9714], ["Al", 0.1918, 0.1293, 0.9421], ["P", 0.9464, 0.4251, 0.9358], ["O", 0.1128, 0.6141, 0.6031], ["Al", 0.1888, 0.5005, 0.9132], ["O", 0.3821, 0.1616, 0.8562], ["Al", 0.3263, 0.8547, 0.605], ["O", 0.1364, 0.9276, 0.6933], ["O", 0.5323, 0.9124, 0.6795], ["O", 0.2398, 0.1633, 0.5834], ["O", 0.2868, 0.9851, 0.8455], ["O", 0.0783, 0.6078, 0.9982], ["O", 0.3369, 0.0977, 0.5269], ["O", 0.2709, 0.7399, 0.8395], ["O", 0.2942, 0.3987, 0.9096], ["P", 0.3226, 0.0704, 0.8753], ["O", 0.9167, 0.3176, 0.5058], ["O", 0.3878, 0.3696, 0.4441], ["P", 0.8496, 0.2585, 0.799], ["O", 0.552, 0.4021, 0.8898], ["P", 0.6881, 0.1549, 0.9658], ["P", 0.3542, 0.8918, 0.4592], ["P", 0.5481, 0.3116, 0.7395], ["O", 0.9244, 0.2, 0.7758], ["O", 0.6486, 0.2369, 0.8639], ["O", 0.4186, 0.372, 0.9683], ["O", 0.9052, 0.8394, 0.7045], ["O", 0.0722, 0.2981, 0.8716], ["O", 0.8116, 0.6617, 0.7029], ["O", 0.2203, 0.4344, 0.9673], ["O", 0.7354, 0.195, 0.8036], ["P", 0.969, 0.5834, 0.5001], ["O", 0.0921, 0.5825, 0.5159], ["O", 0.4424, 0.1758, 0.5805], ["O", 0.599, 0.4729, 0.4604], ["O", 0.4523, 0.5903, 0.9436], ["O", 0.0988, 0.6855, 0.6686], ["O", 0.5358, 0.6829, 0.7303], ["O", 0.329, 0.2927, 0.5388], ["P", 0.2859, 0.9666, 0.5312], ["O", 0.4781, 0.2053, 0.6476], ["O", 0.7047, 0.8307, 0.6997], ["O", 0.035, 0.3912, 0.7698], ["O", 0.8746, 0.9438, 0.9131], ["O", 0.2764, 0.2395, 0.9546], ["O", 0.3722, 0.9153, 0.5016], ["P", 0.2474, 0.0273, 0.8033], ["O", 0.7765, 0.3081, 0.6286], ["O", 0.3138, 0.7722, 0.4587], ["Al", 0.9079, 0.2959, 0.6119], ["O", 0.4194, 0.7829, 0.7782], ["O", 0.1531, 0.757, 0.8953], ["O", 0.2345, 0.924, 0.632], ["O", 0.6188, 0.6554, 0.9073], ["O", 0.5709, 0.7458, 0.9664], ["O", 0.0952, 0.2056, 0.5173], ["O", 0.2526, 0.4575, 0.4994], ["O", 0.6248, 0.8639, 0.8955], ["O", 0.265, 0.7377, 0.5853], ["O", 0.1099, 0.105, 0.4557], ["P", 0.2455, 0.6207, 0.5958], ["O", 0.4049, 0.9007, 0.9869], ["O", 0.3991, 0.0101, 0.9023], ["O", 0.971, 0.3501, 0.9678], ["O", 0.0553, 0.3002, 0.457], ["O", 0.6686, 0.2802, 0.4764], ["O", 0.5778, 0.1312, 0.4268], ["O", 0.1282, 0.5419, 0.7311], ["O", 0.4894, 0.311, 0.8278], ["P", 0.127, 0.9492, 0.6516], ["P", 0.8242, 0.9477, 0.4584], ["P", 0.974, 0.6295, 0.8225], ["P", 0.5306, 0.7612, 0.7607], ["O", 0.4495, 0.8256, 0.6257], ["P", 0.2262, 0.7418, 0.9315], ["O", 0.9535, 0.7933, 0.9528], ["O", 0.6061, 0.4098, 0.7634], ["O", 0.3519, 0.0841, 0.789], ["O", 0.1252, 0.4855, 0.654], ["Al", 0.5403, 0.3079, 0.6733], ["O", 0.7536, 0.4826, 0.6622], ["O", 0.1104, 0.4043, 0.5477], ["O", 0.6422, 0.5558, 0.9673], ["O", 0.2492, 0.5555, 0.5574], ["O", 0.1489, 0.0932, 0.8056], ["O", 0.6063, 0.7452, 0.7936], ["O", 0.6622, 0.4165, 0.8311], ["O", 0.3479, 0.9356, 0.5668], ["P", 0.0666, 0.5974, 0.643], ["O", 0.892, 0.5442, 0.5298], ["Al", 0.29, 0.7858, 0.7933], ["O", 0.8554, 0.5028, 0.9472], ["P", 0.9569, 0.2735, 0.8749], ["Al", 0.1341, 0.1762, 0.6143], ["O", 0.745, 0.0592, 0.8552], ["O", 0.3324, 0.8004, 0.9235], ["O", 0.5012, 0.3625, 0.5069], ["O", 0.0342, 0.8715, 0.6416], ["O", 0.6502, 0.8899, 0.6211], ["Al", 0.8202, 0.0664, 0.8968], ["O", 0.9238, 0.1592, 0.8874], ["O", 0.0158, 0.2188, 0.5897], ["O", 0.2342, 0.6208, 0.9373], ["P", 0.6223, 0.9258, 0.7109], ["P", 0.5217, 0.1393, 0.6146], ["O", 0.9456, 0.5768, 0.6413], ["Al", 0.0412, 0.8145, 0.6909], ["O", 0.7605, 0.0496, 0.4702], ["O", 0.725, 0.4781, 0.5935], ["P", 0.0947, 0.3642, 0.6629], ["P", 0.3082, 0.3583, 0.9492], ["O", 0.1006, 0.0691, 0.6421], ["O", 0.9613, 0.5282, 0.8428], ["O", 0.8824, 0.7071, 0.8165], ["O", 0.9443, 0.4787, 0.7123], ["O", 0.7918, 0.7741, 0.7596], ["P", 0.1134, 0.6495, 0.7549], ["Al", 0.3639, 0.9313, 0.9402], ["O", 0.6337, 0.1531, 0.6025], ["O", 0.9466, 0.6828, 0.48], ["Al", 0.3591, 0.3522, 0.4941]]}, "structure_after_r2scan": {"lattice_angstrom": [[12.272, 0.0, 0.0], [0.0, 12.272, 0.0], [0.0, 0.0, 36.284]], "sites_fractional": [["Ga", 0.0153, 0.0118, 0.4273], ["Ga", 0.2829, 0.2808, 0.4217], ["Ga", 0.0484, 0.5548, 0.4113], ["Ga", 0.2472, 0.725, 0.4189], ["Ga", 0.5286, 0.0227, 0.4147], ["Ga", 0.7091, 0.175, 0.4586], ["Ga", 0.5029, 0.4383, 0.4266], ["Ga", 0.7619, 0.7868, 0.4225], ["Sb", 0.1311, 0.3788, 0.3804], ["Sb", 0.3741, 0.1288, 0.3806], ["Sb", 0.1303, 0.8775, 0.3831], ["Sb", 0.3924, 0.6042, 0.3831], ["Sb", 0.6422, 0.3482, 0.3795], ["Sb", 0.8803, 0.1292, 0.3799], ["Sb", 0.6208, 0.87, 0.3756], ["Sb", 0.8712, 0.6357, 0.3827], ["Ga", 0.0008, 0.251, 0.3382], ["Ga", 0.2484, 0.0016, 0.339], ["Ga", 0.0013, 0.7574, 0.3395], ["Ga", 0.2571, 0.5019, 0.3381], ["Ga", 0.4994, 0.2503, 0.3376], ["Ga", 0.754, 0.0019, 0.3387], ["Ga", 0.4947, 0.7408, 0.3379], ["Ga", 0.7467, 0.498, 0.34], ["Sb", 0.125, 0.125, 0.2959], ["Sb", 0.375, 0.375, 0.2959], ["Sb", 0.125, 0.625, 0.2959], ["Sb", 0.375, 0.875, 0.2959], ["Sb", 0.625, 0.125, 0.2959], ["Sb", 0.875, 0.375, 0.2959], ["Sb", 0.625, 0.625, 0.2959], ["Sb", 0.875, 0.875, 0.2959], ["Ga", 0.0, 0.0, 0.2537], ["Ga", 0.25, 0.25, 0.2537], ["Ga", 0.0, 0.5, 0.2537], ["Ga", 0.25, 0.75, 0.2537], ["Ga", 0.5, 0.0, 0.2537], ["Ga", 0.75, 0.25, 0.2537], ["Ga", 0.5, 0.5, 0.2537], ["Ga", 0.75, 0.75, 0.2537], ["Sb", 0.125, 0.375, 0.2114], ["Sb", 0.375, 0.125, 0.2114], ["Sb", 0.125, 0.875, 0.2114], ["Sb", 0.375, 0.625, 0.2114], ["Sb", 0.625, 0.375, 0.2114], ["Sb", 0.875, 0.125, 0.2114], ["Sb", 0.625, 0.875, 0.2114], ["Sb", 0.875, 0.625, 0.2114], ["Ga", 0.0, 0.25, 0.1691], ["Ga", 0.25, 0.0, 0.1691], ["Ga", 0.0, 0.75, 0.1691], ["Ga", 0.25, 0.5, 0.1691], ["Ga", 0.5, 0.25, 0.1691], ["Ga", 0.75, 0.0, 0.1691], ["Ga", 0.5, 0.75, 0.1691], ["Ga", 0.75, 0.5, 0.1691], ["Sb", 0.125, 0.125, 0.1268], ["Sb", 0.375, 0.375, 0.1268], ["Sb", 0.125, 0.625, 0.1268], ["Sb", 0.375, 0.875, 0.1268], ["Sb", 0.625, 0.125, 0.1268], ["Sb", 0.875, 0.375, 0.1268], ["Sb", 0.625, 0.625, 0.1268], ["Sb", 0.875, 0.875, 0.1268], ["Ga", 0.9936, 0.0078, 0.0858], ["Ga", 0.2531, 0.2493, 0.0855], ["Ga", 0.0021, 0.4901, 0.0873], ["Ga", 0.2507, 0.7483, 0.0847], ["Ga", 0.5006, 0.0041, 0.0856], ["Ga", 0.7467, 0.2534, 0.082], ["Ga", 0.4984, 0.5031, 0.0804], ["Ga", 0.7608, 0.7456, 0.0825], ["Sb", 0.1054, 0.3492, 0.0468], ["Sb", 0.3878, 0.1405, 0.0427], ["Sb", 0.1244, 0.8835, 0.0465], ["Sb", 0.362, 0.6279, 0.0376], ["Sb", 0.6318, 0.3849, 0.0357], ["Sb", 0.8674, 0.1189, 0.042], ["Sb", 0.6269, 0.8767, 0.0459], ["Sb", 0.8957, 0.5992, 0.0362], ["Ga", 0.9882, 0.2233, 0.994], ["Ga", 0.2793, 0.9861, 0.0107], ["Ga", 0.0544, 0.7668, 0.9915], ["Ga", 0.1813, 0.5202, 0.0138], ["Ga", 0.4963, 0.2704, 0.9933], ["Ga", 0.7327, 0.0007, 0.9992], ["Ga", 0.4786, 0.7858, 0.0048], ["Ga", 0.7586, 0.4988, 0.9861], ["Al", 0.8481, 0.5454, 0.6904], ["P", 0.0342, 0.4384, 0.7418], ["O", 0.1891, 0.764, 0.968], ["O", 0.7272, 0.7318, 0.8529], ["O", 0.0452, 0.6118, 0.7933], ["O", 0.9069, 0.4516, 0.4711], ["O", 0.0466, 0.1236, 0.9645], ["P", 0.7058, 0.4068, 0.6381], ["O", 0.7912, 0.3871, 0.7835], ["O", 0.208, 0.7021, 0.764], ["Al", 0.4399, 0.191, 0.8175], ["O", 0.2428, 0.0067, 0.9613], ["O", 0.8051, 0.7594, 0.9166], ["O", 0.1667, 0.2882, 0.6519], ["O", 0.8313, 0.2748, 0.4497], ["O", 0.5865, 0.3815, 0.6451], ["O", 0.0399, 0.7283, 0.8471], ["P", 0.8641, 0.8535, 0.9382], ["P", 0.6941, 0.7698, 0.8906], ["O", 0.2078, 0.1092, 0.8979], ["P", 0.6897, 0.4583, 0.7948], ["O", 0.8963, 0.3497, 0.9003], ["O", 0.6358, 0.0302, 0.7081], ["P", 0.3286, 0.1848, 0.5646], ["O", 0.4795, 0.9375, 0.4534], ["O", 0.1455, 0.6309, 0.4362], ["P", 0.1572, 0.6995, 0.8602], ["P", 0.5236, 0.9071, 0.6319], ["O", 0.5709, 0.1806, 0.961], ["O", 0.8832, 0.2944, 0.8354], ["O", 0.0404, 0.4877, 0.9202], ["O", 0.0943, 0.3547, 0.7131], ["O", 0.5381, 0.8801, 0.7431], ["O", 0.6219, 0.2739, 0.7197], ["Al", 0.7335, 0.7226, 0.8023], ["Al", 0.7844, 0.443, 0.5601], ["O", 0.8904, 0.3591, 0.5771], ["P", 0.1472, 0.4904, 0.5278], ["P", 0.9118, 0.3245, 0.4758], ["Al", 0.0018, 0.287, 0.5527], ["O", 0.8237, 0.9351, 0.4186], ["P", 0.1144, 0.2066, 0.481], ["O", 0.1716, 0.5779, 0.8646], ["O", 0.7585, 0.25, 0.9802], ["P", 0.5957, 0.378, 0.5003], ["O", 0.4634, 0.0239, 0.6226], ["O", 0.23, 0.2527, 0.4733], ["O", 0.2433, 0.9311, 0.7842], ["P", 0.6723, 0.1499, 0.837], ["P", 0.5721, 0.6484, 0.9469], ["P", 0.7866, 0.7822, 0.7181], ["O", 0.2793, 0.9814, 0.4427], ["O", 0.6785, 0.4164, 0.529], ["O", 0.0234, 0.728, 0.7364], ["O", 0.7377, 0.1226, 0.9256], ["P", 0.5838, 0.3541, 0.8624], ["O", 0.9726, 0.3451, 0.6575], ["O", 0.2825, 0.5186, 0.6116], ["O", 0.4575, 0.3714, 0.7172], ["O", 0.5635, 0.1095, 0.8252], ["O", 0.9493, 0.9545, 0.4702], ["O", 0.4855, 0.2519, 0.7736], ["O", 0.768, 0.8403, 0.4727], ["O", 0.7165, 0.575, 0.7905], ["O", 0.7995, 0.8895, 0.9718], ["Al", 0.1725, 0.1228, 0.9442], ["P", 0.9439, 0.4201, 0.9333], ["O", 0.0887, 0.5995, 0.6085], ["Al", 0.1781, 0.4963, 0.9058], ["O", 0.3739, 0.1687, 0.8621], ["Al", 0.3015, 0.8479, 0.607], ["O", 0.1242, 0.9166, 0.7008], ["O", 0.5075, 0.897, 0.6757], ["O", 0.2339, 0.1598, 0.5901], ["O", 0.2786, 0.9938, 0.8467], ["O", 0.047, 0.6211, 0.0081], ["O", 0.3467, 0.0899, 0.5373], ["O", 0.2411, 0.7514, 0.836], ["O", 0.2696, 0.3863, 0.9115], ["P", 0.3122, 0.0742, 0.8782], ["O", 0.8991, 0.2895, 0.5151], ["O", 0.3828, 0.3647, 0.4492], ["P", 0.8402, 0.2699, 0.7957], ["O", 0.5773, 0.4059, 0.8981], ["P", 0.6956, 0.1559, 0.9637], ["P", 0.3592, 0.9086, 0.4613], ["P", 0.5373, 0.3243, 0.7461], ["O", 0.9047, 0.2175, 0.7677], ["O", 0.662, 0.2465, 0.8655], ["O", 0.4026, 0.3567, 0.9664], ["O", 0.8835, 0.8415, 0.7014], ["O", 0.0735, 0.3083, 0.8674], ["O", 0.7938, 0.6618, 0.7076], ["O", 0.2134, 0.4404, 0.9717], ["O", 0.7272, 0.2062, 0.8023], ["P", 0.9266, 0.558, 0.4981], ["O", 0.0561, 0.5477, 0.5043], ["O", 0.4325, 0.1992, 0.5883], ["O", 0.5979, 0.4571, 0.467], ["O", 0.4743, 0.5806, 0.9458], ["O", 0.093, 0.6874, 0.6721], ["O", 0.5438, 0.6725, 0.7377], ["O", 0.3098, 0.2862, 0.5421], ["P", 0.2638, 0.9772, 0.5301], ["O", 0.469, 0.1986, 0.6559], ["O", 0.6837, 0.8279, 0.6968], ["O", 0.0322, 0.3947, 0.7786], ["O", 0.8862, 0.947, 0.9113], ["O", 0.2411, 0.2402, 0.9603], ["O", 0.3557, 0.9156, 0.5051], ["P", 0.2428, 0.0411, 0.8049], ["O", 0.7718, 0.3001, 0.636], ["O", 0.3398, 0.786, 0.4536], ["Al", 0.903, 0.2917, 0.6192], ["O", 0.4093, 0.7712, 0.78], ["O", 0.1553, 0.7586, 0.899], ["O", 0.2358, 0.9154, 0.6423], ["O", 0.6246, 0.6709, 0.9069], ["O", 0.5533, 0.7659, 0.9618], ["O", 0.0879, 0.1998, 0.5215], ["O", 0.2383, 0.4564, 0.5026], ["O", 0.649, 0.8792, 0.8962], ["O", 0.2454, 0.7212, 0.5972], ["O", 0.0973, 0.1106, 0.4567], ["P", 0.2163, 0.6033, 0.595], ["O", 0.3972, 0.9051, 0.9886], ["O", 0.3864, 0.009, 0.9046], ["O", 0.9786, 0.348, 0.9651], ["O", 0.0342, 0.3013, 0.4641], ["O", 0.6268, 0.261, 0.4891], ["O", 0.6247, 0.1333, 0.4214], ["O", 0.1162, 0.5417, 0.7367], ["O", 0.4893, 0.3218, 0.8386], ["P", 0.1254, 0.9451, 0.6594], ["P", 0.8265, 0.9467, 0.4618], ["P", 0.9594, 0.6437, 0.8254], ["P", 0.5238, 0.7606, 0.7642], ["O", 0.4377, 0.8285, 0.6172], ["P", 0.2376, 0.7265, 0.9318], ["O", 0.9703, 0.8002, 0.9512], ["O", 0.5953, 0.4244, 0.7681], ["O", 0.3444, 0.1071, 0.7937], ["O", 0.1188, 0.4863, 0.6631], ["Al", 0.5324, 0.3027, 0.6806], ["O", 0.7454, 0.4713, 0.6713], ["O", 0.0943, 0.402, 0.5503], ["O", 0.6654, 0.6038, 0.9716], ["O", 0.1926, 0.5853, 0.5517], ["O", 0.1387, 0.0977, 0.8068], ["O", 0.5978, 0.7677, 0.798], ["O", 0.6605, 0.4303, 0.835], ["O", 0.2831, 0.9204, 0.5671], ["P", 0.0551, 0.5932, 0.65], ["O", 0.8692, 0.5341, 0.5339], ["Al", 0.2792, 0.7982, 0.7911], ["O", 0.8481, 0.4913, 0.945], ["P", 0.9607, 0.2737, 0.8709], ["Al", 0.132, 0.1749, 0.6225], ["O", 0.7498, 0.0675, 0.8528], ["O", 0.3383, 0.7944, 0.9246], ["O", 0.479, 0.3769, 0.5152], ["O", 0.0308, 0.875, 0.6457], ["O", 0.6351, 0.8996, 0.6191], ["Al", 0.8281, 0.0672, 0.894], ["O", 0.9338, 0.158, 0.8831], ["O", 0.0135, 0.2161, 0.5974], ["O", 0.2478, 0.6053, 0.9298], ["P", 0.5961, 0.9188, 0.7072], ["P", 0.5097, 0.1441, 0.6202], ["O", 0.9344, 0.5727, 0.6515], ["Al", 0.0224, 0.8113, 0.6939], ["O", 0.771, 0.0494, 0.4773], ["O", 0.7196, 0.472, 0.6022], ["P", 0.088, 0.364, 0.6705], ["P", 0.285, 0.3544, 0.9523], ["O", 0.1076, 0.0675, 0.6513], ["O", 0.9285, 0.5484, 0.8466], ["O", 0.8806, 0.7184, 0.8071], ["O", 0.9305, 0.4754, 0.722], ["O", 0.7682, 0.7963, 0.7585], ["P", 0.0982, 0.6542, 0.7572], ["Al", 0.3535, 0.9287, 0.9422], ["O", 0.6223, 0.1557, 0.6088], ["O", 0.9027, 0.6529, 0.4757], ["Al", 0.3429, 0.3529, 0.499]]}, "definitions": "The barrier for holes is the channel's valence edge less the insulator's, and that for electrons is the insulator's conduction edge less the channel's. By our own rule, the glass's valence edge passes over one filled level for every 20 anions, which in oxides usually puts it 0.2 to 0.7 eV under the highest, and with nitrogen can put it further. Its conduction edge passes over up to as many empty levels that are spread over fewer than ten atoms.", "run_times": ["r²SCAN and HSE06 on the channel's crystal in our DFT code (8 atoms): 64 s on 16 vCPUs (AMD EPYC).", "melt, quench and vibrations of the glass with PET-MAD, 6 runs (115 atoms): 2,138 to 3,183 s each on 4 vCPUs (AMD EPYC).", "r²SCAN relaxation of the glass in our DFT code, 6 runs (115 atoms): 130 to 1,609 s each on 16 vCPUs (AMD EPYC, Intel Xeon).", "levels of the glass in our DFT code, once with HSE06 and twice with dielectric-dependent PBE0, 6 runs (115 atoms): 221 to 770 s each on 16 vCPUs (AMD EPYC, Intel Xeon).", "melt and quench of the insulator on the channel with PET-MAD, 10 runs (273 atoms): 757 to 1,792 s each on 16 vCPUs (AMD EPYC, Intel Xeon).", "r²SCAN relaxation of the stack in our DFT code, 10 runs (273 atoms): 435 to 1,713 s each on 16 vCPUs (AMD EPYC, Intel Xeon)."]}